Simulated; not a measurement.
{"formula": "Ti2Mn2CoIrGe2", "space_group": "P-4m2", "property": "plasma frequency and Fermi velocity", "method": {"name": "r²SCAN", "program": "The DFT code and BoltzTraP2 26.3.1", "known_error": "In our tests on 28 metals, its plasma frequencies missed the measured ones by 13% in the median and were mostly too high, most of all in the magnets Fe and FeSn, at 1.7 and 2.6 times the measured."}, "notes": ["BoltzTraP2 interpolated the bands from 468 irreducible k-points. The sums over the Fermi surface are at 300 K, without spin–orbit coupling. The plasma frequency is Drude's, unscreened. All electrons are taken to have one mean free path λ, which isn't calculated. Correlations that make electrons heavier are left out.", "The remaining notes are on the crystal's structure and ground state.", "r²SCAN puts the magnetic metals Cr, Fe and Co too low in energy beside many of their compounds, so one that has been made can seem unstable, most of all where that element is among its competing phases."], "caution": "Some of these results are doubtful; see the notes after them.", "structure": {"cell": {"a": 4.15, "c": 5.887}, "sites": [["Ti", "2g", 0, 0.5, 0.2442], ["Mn", "1a", 0, 0, 0], ["Mn", "1c", 0.5, 0.5, 0.5], ["Co", "1b", 0.5, 0.5, 0], ["Ir", "1d", 0, 0, 0.5], ["Ge", "2g", 0, 0.5, 0.7606]], "relaxed_in": "r²SCAN", "starting_structure": "a calculated one from the Open Quantum Materials Database"}, "values": {"plasma_frequency_eV": 0.25, "rms_fermi_velocity_1e5_m_per_s": 1.53, "resistivity_times_mean_free_path_1e-16_ohm_m2": null, "lowest_plasma_frequency_eV": 0.23, "highest_plasma_frequency_eV": 0.29, "resistivity_times_mean_free_path_along_best_axis_1e-16_ohm_m2": null, "resistivity_times_mean_free_path_along_worst_axis_1e-16_ohm_m2": null}, "ground_state": {"method": "r²SCAN", "program": "dft", "energy_above_hull_meV_per_atom": 171, "magnetic_order": "none"}, "notes_on_the_results": {"notes": ["The plasma frequency is 0.23 eV in the ab plane and 0.29 along c, with a root mean square of 0.25. On their own k-mesh, these sums have 0.013 states per eV and atom at the Fermi level.", "The resistivity times λ is 1600 × 10⁻¹⁶ Ω m² in the ab plane and 1200 along c, with a harmonic mean of 1400. A product of over 999 isn't given as a value, since it is only rough, and the k-mesh's noise can make it far too low.", "In this method it has few carriers, whose number rests on a slight overlap of the bands, so these figures are only rough.", "The remaining notes are on the crystal's structure and ground state.", "The ground state's bands, in r²SCAN, touch or overlap only slightly, and that functional can close a real gap."]}, "run_times": {"this_property": ["r²SCAN single point with band energies, 2 runs (8 atoms, 490 k-points): 21 s (bands at 84 k-points) and 31 s (bands at 189 k-points) on 4 vCPUs (AMD EPYC).", "r²SCAN single point with band energies, 3 runs (8 atoms, 490 k-points): from 12 s (bands at 468 k-points) to 16 s (bands at 320 k-points) on 16 vCPUs (AMD EPYC), summing to 44 s.", "BoltzTraP2, band interpolation and Boltzmann transport, 3 runs (8 atoms, 5 bands): from 3 s (84 irreducible k-points) to 6 s (468 irreducible k-points) on 4 vCPUs (AMD EPYC), summing to 13 s.", "Together these used 16 vCPU-minutes."]}}